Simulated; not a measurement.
{"formula": "RhZnGe", "space_group": "I4/mmm", "property": "magnetic ground state among collinear orders", "method": {"name": "r²SCAN", "program": "dft", "known_error": "On metals with no moment on V to Ni or in an f shell in our tests, it told rightly whether a magnet has a net moment or is an antiferromagnet in 4 of 7, gave moments to 7 of 18 that have no magnetic order, and made weak magnets' moments several times too large. Its competing phases and elements may have used any of our builds. Put on one zero, their energies agreed within 0.13 meV per atom in nine of ten, but about one magnetic run in fifty ended in another state."}, "notes": ["The moments are spins alone, and a site's is that within a sphere whose radius is about 0.4 of its atom's shortest bond."], "caution": "Some of these results are doubtful; see the notes after them.", "structure": {"cell": {"a": 2.989, "c": 20.048}, "sites": [["Rh", "4e", 0, 0, 0.1288], ["Zn", "4e", 0, 0, 0.2889], ["Ge", "4e", 0, 0, 0.4389]], "relaxed_in": "r²SCAN", "starting_structure": "a calculated one from the Alexandria database"}, "values": {"magnetic_order": "antiferromagnetic", "kind_of_order_is_decided_in_this_method": false, "net_moment_μB_per_formula_unit": 0.0, "site_moments_μB": {"Rh": [0.23, -0.23]}, "list_of_orders": [{"order": "the ground state's order (spins opposed in all of the Rh–Rh pairs at 5.17 Å and none at 5.30 Å)", "energy_meV_per_magnetic_atom": -4.5}, {"order": "spins opposed in all of the Rh–Rh pairs at 5.17 Å and all at 5.30 Å", "energy_meV_per_magnetic_atom": -1.5}, {"order": "no moments", "energy_meV_per_magnetic_atom": 0}]}, "ground_state": {"method": "r²SCAN", "program": "dft", "energy_above_hull_meV_per_atom": 83}, "notes_on_the_results": {"notes": ["By their coarse meshes of k-points, the list's energies can be several meV off.", "The magnetic order is undecided, since the lowest states are too close to rank with confidence. The values are for one of them. Spins are parallel out to 4.23 Å, and opposed in all of the Rh–Rh pairs at 5.17 Å and in none at 5.30 Å. The spins form (001) layers 4.9 to 5.2 Å apart, two up and two down. Only some starts reach its moments, and DFT often gives such a metal moments that the real one lacks, so this one's may not be real.", "This is the lowest state found from ten collinear starts. The list's distances and energies, per Rh, are from rougher runs with fewer k-points, on the structure relaxed from parallel spins. With the full k-points, and relaxed only where that promised a gain, this state lies 3.4 meV per Rh below the state without moments. Relaxing this order promised next to no gain, so its structure is the one to which the parallel start relaxed."]}}